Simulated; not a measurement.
{"formula": "Fr2UF7", "space_group": "C2/c", "property": "magnetic ordering temperature, exchange couplings and magnons", "method": {"name": "r²SCAN+U (U = 1 eV on uranium) fit to collinear orders' energies, with a classical Monte Carlo", "program": "The DFT code and UppASD 6.0.2", "known_error": "Our tests had too few crystals with such spins to give its error."}, "notes": ["These values belong to the calculated collinear order, which may well not be the real one, and another order would have others.", "The couplings are from the energies of collinear orders, with the relaxed crystal held. 16 runs were made, in cells of up to 40 atoms. The k-meshes have 12 to 27 points.", "The Curie–Weiss temperature is much rougher than an ordering temperature, and can have the wrong sign where couplings compete.", "With the same couplings, quantum spins S would have mean-field and Curie–Weiss temperatures (S + 1)/S times as large as these classical ones.", "With a U the couplings and magnons may still be too strong. Classical spins order too low, which can hide that in the temperature.", "The remaining notes are on the crystal's structure and ground state.", "Nearly all the compounds of Fr from which the hull is built are copies of like elements' compounds, so a missing competing phase is likelier than usual.", "The ground state's moments on uranium are the spins alone, without the orbital moments that spin–orbit coupling brings. The real moments on uranium, and their order, may be quite different, or they may vanish.", "In our tests on UO₂, CeO₂ and CeF₃, the gap in r²SCAN+U was about 1 to 3 eV too narrow (against the measured gaps in Chen and Kaltsoyannis, J. Phys. Chem. C 126, 11426, 2022; Lukens et al., Chemical Science, 2023; and Itoh et al., Journal of Luminescence, 2009).", "With spin–orbit coupling a gap in r²SCAN+U is usually too narrow, so it needn't be nearer the real one than the gap without.", "r²SCAN+U can choose the wrong magnetic order, or give one to a crystal that really has none."], "caution": "Some of these results are doubtful; see the notes after them.", "structure": {"cell": {"a": 14.512, "b": 7.438, "c": 8.355, "beta": 121.53}, "sites": [["Fr", "8f", 0.17, 0.0123, 0.1286], ["U", "4e", 0, 0.4612, 0.25], ["F", "4e", 0, 0.1605, 0.25], ["F", "8f", 0.0668, 0.3814, 0.0774], ["F", "8f", 0.1059, 0.3143, 0.7988], ["F", "8f", 0.1576, 0.3697, 0.465]], "relaxed_in": "r²SCAN+U (U = 1 eV on uranium)", "starting_structure": "a guess, made by putting other elements into another crystal's structure, with its cell estimated from like compounds, by learned potentials and a fit to DFT's volumes"}, "values": {"neel_temperature_K": null}, "ground_state": {"method": "r²SCAN+U", "program": "dft", "energy_above_hull_meV_per_atom": 0, "magnetic_order": "antiferromagnetic", "kind_of_order_is_decided_in_this_method": false}, "notes_on_the_results": {"notes": ["Because of the f moments of U, none of the figures below is given as a value.", "They are fitted to E = −Σ J e·e over pairs of unit vectors, so a positive J favours parallel spins. There are 7 couplings, out to 8.4 Å, which take in those of longer bonds. Of the couplings, 4 are too small to tell from none, and taken as none. The fit misses the energies by 0.00 meV per spin, where those energies span 0.24 meV per spin. The spins are U 1.0 μB, by the orders' net moments. Spin–orbit coupling is left out, and the functional describes the f moments of U badly, so what follows may be far from the truth.", "The chief couplings in meV, each with the first atom's number of such neighbours and how their spins lie: U–U −0.12 (2 at 4.22 Å, opposed), 0.00 (2 at 6.95 Å, opposed), 0.00 (4 at 8.15 Å, parallel).", "All of one atom's couplings add up to: U +0.23 meV. In such a sum each counts as positive where it favours this order. In the model, parallel spins lie 0.23 meV per spin above this order, with the structure held.", "Cooled in UppASD, the model ends in another collinear order, under 0.01 meV per spin below this order. That gain is 0.8% of the cooled state's energy. In that state the U–U pairs at 6.95 Å that are opposed in this order have a mean cosine of +1.00, and the U–U pairs at 8.15 Å that are parallel in this order have a mean cosine of −1.00. The gain is under twice what the fit misses its own energies by, so it doesn't show which state is really lower.", "In a classical Monte Carlo (UppASD) the cooled state orders at 0.09 K, against 0.90 K in mean field. That state isn't the collinear order that was calculated. Its couplings of over a twentieth of the strongest join the spins only into chains. The Monte Carlo's figure then rests on what little holds the order together, and on the shape of the sample that was simulated, so it isn't given as a value. Whether and where the real crystal orders would also depend on quantum fluctuations and on the anisotropy, which is left out. The Curie–Weiss temperature is −0.87 K for these classical spins.", "The remaining notes are on the crystal's structure and ground state.", "The magnetic order is undecided, since the lowest states are too close to rank with confidence."]}, "run_times": {"this_property": ["r²SCAN+U single point, 2 runs (20 atoms, 3×3×3 k-mesh, spin-polarised): 87 s to 2.8 min each on 4 vCPUs (Intel Xeon).", "r²SCAN+U single point, 14 runs (40 atoms, spin-polarised): from 23 s (12 k-points) to 3.1 min (15 k-points) on 16 vCPUs, summing to 19 min.", "UppASD, classical Heisenberg Monte Carlo temperature scan with the model's ground state (2 spins and 8 couplings per cell, supercells of some thousands of spins): 24 s on 16 vCPUs (AMD EPYC).", "Together these used 5.6 vCPU-hours."]}}